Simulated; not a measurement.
{"material": "amorphous Sc₀.₇Al₀.₃O₁.₅ on SiGe₃", "family": "amorphous insulators on silicon, germanium and other cubic channels", "design": {"channel": "SiGe3", "host": "Sc", "guest": "Al", "share": 0.3, "nitrogen": 0}, "what": "one periodic stack of amorphous Sc₀.₇Al₀.₃O₁.₅ and SiGe₃(001), with two interfaces", "formula": "Al16Sc38Ge64O97Si24", "method": "A stack is periodic, with two abrupt interfaces on SiGe₃(001), and has no native oxide, interlayer, hydrogen or fixed charge. The insulator has just enough extra anions to take the electrons of the faces' cut bonds. The channel is an unstrained, ordered cell of eight atoms, and not a random alloy. The insulator was melted and quenched between the faces by the learned potential PET-MAD, with every mass set to 25 u, under restraints that keep the channel whole, its back bonds free of anions, the anions apart and the film unpolarised. Then r²SCAN relaxed it for up to about eight steps at one k-point, with the channel's inner planes held, and lined up the two sides by the potentials at their atoms. The insulator's edges are medians over 6 cells of the glass alone, which PET-MAD quenched and r²SCAN relaxed. They are from PBE0 with 1/ε∞ of exact exchange, in one snapshot of PET-MAD's zero-point and 300 K vibrations. The channel's edges are HSE06's at r²SCAN's lattice, with the valence edge raised as spin–orbit coupling raises r²SCAN's. The code is our DFT code, but for the channel's lattice and spin–orbit shift and the glass's ε∞, which are VASP's.", "check_against_measurements": {"summary": "This method failed its check, against internal photoemission from one group on 12 channels and photoemission from seven groups on silicon. Between channels, a change in the insulator's conduction edge over the channel's valence edge was 0.68 eV off (root mean square), where 0.5 was allowed and predicting no change gives 0.70. A change of insulator was 0.69 eV off for electrons, against 0.64, and 0.87 for holes, against 0.92. Without silica, both were about twice as far off as predicting no change. Against internal photoemission, the conduction edges of insulators other than silica lay 0.5 eV too low on silicon, on average, and 0.5 eV too high on germanium. Barriers for holes were 0.7 eV too high on average, and Al₂O₃'s and HfO₂'s on silicon 0.9 to 2.3 eV too high. Nine of the alloy channels weren't compared, SiGe among them. The channel's gap, which the barrier for electrons subtracts, is unchecked, as are the density, the permittivity and the bonds.", "properties": {}}, "caveats": ["The potential feels no long-range field, and it sets where the ions near the interface end up, and so the interface's dipole. Melting eight pairs again in r²SCAN moved their mean barriers by up to 0.7 eV, and the standard errors leave that out.", "A stack has a gap if r²SCAN gives it over 0.3 eV at its one k-point. The others are averaged in, and the mean is unsound if they are the majority.", "By our own rule, a cell is partly crystallised if its cations' strongest Bragg peak is over half a perfect crystal's. Glassy ones have 0.15 to 0.4 of it, and some lie between.", "The hybrid's gaps of these glasses can miss those of real films by about 2 eV either way. Silica's is 9.9 eV against a measured 8.9 (Afanas'ev and Stesmans, 2000)."], "this_stack": {"electron_barrier_ev": 2.842, "hole_barrier_ev": 2.638, "r2scan_gap_at_one_k_point_ev": 1.095}, "mean_of_all_stacks": {"electron_barrier_ev": 2.578, "hole_barrier_ev": 2.902, "percent_with_a_gap": 90.0}, "partly_crystallised": false, "strongest_bragg_peak_of_the_cations": 0.206, "mean_atom_of_the_channel_faces": {"bonds_to_insulator_anions": 2.0, "bonds_to_insulator_cations": 0.062, "bonds_along_the_face": 0.0, "share_with_under_four_bonds": 0.0}, "largest_force_left_ev_angstrom": 0.033, "quench_ps": 14.4, "structure_from_learned_potential": {"lattice_angstrom": [[11.229, 0.0, 0.0], [0.0, 11.229, 0.0], [0.0, 0.0, 32.041]], "sites_fractional": [["Ge", 0.0263, 0.0166, 0.4353], ["Ge", 0.242, 0.2183, 0.4454], ["Ge", 0.0141, 0.5138, 0.4404], ["Ge", 0.2208, 0.7428, 0.4406], ["Ge", 0.5278, 0.0245, 0.4378], ["Ge", 0.7505, 0.2605, 0.4363], ["Ge", 0.5032, 0.5149, 0.4323], ["Ge", 0.7054, 0.7274, 0.4454], ["Ge", 0.3739, 0.121, 0.3951], ["Ge", 0.3652, 0.6353, 0.3941], ["Ge", 0.882, 0.1297, 0.3944], ["Ge", 0.8656, 0.6286, 0.3997], ["Si", 0.1369, 0.373, 0.3998], ["Si", 0.1256, 0.8764, 0.3912], ["Si", 0.6272, 0.3852, 0.3916], ["Si", 0.6278, 0.8745, 0.3954], ["Si", 0.252, 0.9972, 0.3506], ["Si", 0.2489, 0.4985, 0.3528], ["Si", 0.7523, 1.0, 0.3526], ["Si", 0.7536, 0.5038, 0.3511], ["Ge", 0.0079, 0.2575, 0.3524], ["Ge", 0.9949, 0.7497, 0.3522], ["Ge", 0.5008, 0.2518, 0.3517], ["Ge", 0.4991, 0.7561, 0.3515], ["Ge", 0.1264, 0.1236, 0.3067], ["Ge", 0.3736, 0.3764, 0.3067], ["Ge", 0.1264, 0.6236, 0.3067], ["Ge", 0.3736, 0.8764, 0.3067], ["Ge", 0.6264, 0.1236, 0.3067], ["Ge", 0.8736, 0.3764, 0.3067], ["Ge", 0.6264, 0.6236, 0.3067], ["Ge", 0.8736, 0.8764, 0.3067], ["Ge", 0.0014, 0.9986, 0.2619], ["Ge", 0.2486, 0.2514, 0.2619], ["Ge", 0.0014, 0.4986, 0.2619], ["Ge", 0.2486, 0.7514, 0.2619], ["Ge", 0.5014, 0.9986, 0.2619], ["Ge", 0.7486, 0.2514, 0.2619], ["Ge", 0.5014, 0.4986, 0.2619], ["Ge", 0.7486, 0.7514, 0.2619], ["Ge", 0.3736, 0.1236, 0.2181], ["Ge", 0.3736, 0.6236, 0.2181], ["Ge", 0.8736, 0.1236, 0.2181], ["Ge", 0.8736, 0.6236, 0.2181], ["Si", 0.1264, 0.3764, 0.2181], ["Si", 0.1264, 0.8764, 0.2181], ["Si", 0.6264, 0.3764, 0.2181], ["Si", 0.6264, 0.8764, 0.2181], ["Si", 0.2486, 0.9986, 0.1752], ["Si", 0.2486, 0.4986, 0.1752], ["Si", 0.7486, 0.9986, 0.1752], ["Si", 0.7486, 0.4986, 0.1752], ["Ge", 0.0014, 0.2514, 0.1752], ["Ge", 0.0014, 0.7514, 0.1752], ["Ge", 0.5014, 0.2514, 0.1752], ["Ge", 0.5014, 0.7514, 0.1752], ["Ge", 0.1264, 0.1236, 0.1314], ["Ge", 0.3736, 0.3764, 0.1314], ["Ge", 0.1264, 0.6236, 0.1314], ["Ge", 0.3736, 0.8764, 0.1314], ["Ge", 0.6264, 0.1236, 0.1314], ["Ge", 0.8736, 0.3764, 0.1314], ["Ge", 0.6264, 0.6236, 0.1314], ["Ge", 0.8736, 0.8764, 0.1314], ["Ge", 0.0076, 0.9957, 0.0849], ["Ge", 0.252, 0.2508, 0.0844], ["Ge", 0.0075, 0.4951, 0.0864], ["Ge", 0.2545, 0.7452, 0.0863], ["Ge", 0.5045, 0.9955, 0.088], ["Ge", 0.761, 0.2425, 0.0886], ["Ge", 0.5081, 0.4931, 0.0857], ["Ge", 0.755, 0.7456, 0.0857], ["Ge", 0.382, 0.1189, 0.0438], ["Ge", 0.3755, 0.6112, 0.0415], ["Ge", 0.887, 0.1263, 0.041], ["Ge", 0.8786, 0.6141, 0.0423], ["Si", 0.1373, 0.3831, 0.0397], ["Si", 0.1385, 0.8746, 0.0425], ["Si", 0.6473, 0.3705, 0.047], ["Si", 0.6345, 0.8778, 0.0447], ["Si", 0.2749, 0.9845, 0.0004], ["Si", 0.2399, 0.5178, 0.9921], ["Si", 0.7419, 0.0155, 0.0034], ["Si", 0.7742, 0.472, 0.0001], ["Ge", 0.9955, 0.2774, 0.9963], ["Ge", 0.0295, 0.7246, 0.0028], ["Ge", 0.5407, 0.2262, 0.0069], ["Ge", 0.4881, 0.7652, 0.0047], ["O", 0.7489, 0.7148, 0.9023], ["O", 0.7765, 0.0186, 0.5346], ["Al", 0.4883, 0.116, 0.7618], ["Sc", 0.9335, 0.9187, 0.5336], ["Al", 0.4012, 0.6797, 0.656], ["O", 0.2156, 0.0676, 0.733], ["O", 0.6887, 0.3825, 0.5898], ["Al", 0.2356, 0.5008, 0.6504], ["O", 0.3313, 0.0351, 0.6519], ["Al", 0.7245, 0.3784, 0.6433], ["Sc", 0.8657, 0.8423, 0.9175], ["O", 0.5451, 0.4463, 0.8931], ["O", 0.82, 0.8107, 0.5734], ["O", 0.9266, 0.5525, 0.5662], ["Sc", 0.7909, 0.595, 0.6991], ["O", 0.9921, 0.7515, 0.9501], ["O", 0.6956, 0.7425, 0.7121], ["O", 0.014, 0.8664, 0.8804], ["O", 0.3825, 0.1302, 0.8017], ["Al", 0.8702, 0.2055, 0.7011], ["O", 0.3198, 0.2277, 0.4948], ["Al", 0.4909, 0.3052, 0.9098], ["Sc", 0.4106, 0.0891, 0.5422], ["Sc", 0.1605, 0.0019, 0.6186], ["O", 0.7861, 0.7035, 0.8085], ["O", 0.3268, 0.4844, 0.8502], ["Al", 0.3847, 0.5582, 0.7517], ["O", 0.776, 0.9457, 0.875], ["Sc", 0.4496, 0.9191, 0.6194], ["O", 0.1144, 0.4065, 0.8794], ["O", 0.7475, 0.2311, 0.6646], ["O", 0.1573, 0.9626, 0.8217], ["O", 0.2811, 0.8241, 0.9048], ["Sc", 0.2075, 0.1521, 0.9109], ["O", 0.4223, 0.5882, 0.7002], ["O", 0.0349, 0.7452, 0.5399], ["O", 0.9661, 0.3223, 0.5724], ["Sc", 0.0996, 0.566, 0.5277], ["O", 0.5913, 0.0108, 0.6615], ["O", 0.5025, 0.7323, 0.9495], ["O", 0.4511, 0.7176, 0.6033], ["Al", 0.2633, 0.9151, 0.8579], ["O", 0.0253, 0.1083, 0.7797], ["Al", 0.5995, 0.1635, 0.6711], ["O", 0.0952, 0.5207, 0.6805], ["O", 0.2762, 0.3668, 0.683], ["O", 0.5434, 0.8882, 0.8253], ["Sc", 0.61, 0.6075, 0.918], ["O", 0.193, 0.4122, 0.5226], ["O", 0.0758, 0.9592, 0.566], ["Sc", 0.6946, 0.0662, 0.915], ["O", 0.4386, 0.8228, 0.6765], ["O", 0.8788, 0.3593, 0.8396], ["Sc", 0.5004, 0.502, 0.8328], ["O", 0.4307, 0.4669, 0.5468], ["O", 0.1583, 0.4427, 0.6063], ["Sc", 0.2044, 0.1357, 0.7899], ["Sc", 0.1533, 0.4873, 0.8193], ["Sc", 0.726, 0.2569, 0.8466], ["O", 0.3108, 0.8051, 0.8228], ["O", 0.1451, 0.177, 0.6223], ["O", 0.9644, 0.9329, 0.4745], ["O", 0.9317, 0.6993, 0.7178], ["O", 0.1117, 0.6587, 0.8429], ["Sc", 0.9621, 0.2759, 0.7837], ["Sc", 0.204, 0.8257, 0.5427], ["O", 0.6059, 0.6082, 0.4602], ["O", 0.9602, 0.4739, 0.4904], ["Al", 0.4561, 0.7587, 0.8214], ["O", 0.8356, 0.1272, 0.8202], ["O", 0.4706, 0.4231, 0.7537], ["Al", 0.746, 0.0921, 0.7766], ["O", 0.6086, 0.1336, 0.8001], ["Sc", 0.1148, 0.7351, 0.8988], ["Sc", 0.5935, 0.8921, 0.7084], ["Sc", 0.6685, 0.1377, 0.5115], ["O", 0.5333, 0.9577, 0.9082], ["Sc", 0.8505, 0.4008, 0.5398], ["Al", 0.2633, 0.4218, 0.8957], ["Sc", 0.0477, 0.9902, 0.7282], ["O", 0.6439, 0.139, 0.4469], ["O", 0.3918, 0.5019, 0.6268], ["O", 0.1261, 0.1185, 0.461], ["Al", 0.3801, 0.5909, 0.5779], ["O", 0.546, 0.2095, 0.7218], ["O", 0.6453, 0.1129, 0.9836], ["Sc", 0.8377, 0.5216, 0.8046], ["O", 0.0582, 0.2476, 0.9472], ["Al", 0.3427, 0.3865, 0.5091], ["Sc", 0.3032, 0.9299, 0.707], ["Sc", 0.6746, 0.8775, 0.5459], ["Sc", 0.0894, 0.7211, 0.6819], ["O", 0.1883, 0.8058, 0.7364], ["Sc", 0.6887, 0.7995, 0.8497], ["O", 0.4647, 0.6385, 0.7881], ["O", 0.9214, 0.0621, 0.698], ["O", 0.8776, 0.3834, 0.9817], ["O", 0.5421, 0.2142, 0.5427], ["O", 0.9856, 0.3014, 0.7189], ["Sc", 0.308, 0.2118, 0.6436], ["O", 0.6926, 0.5395, 0.9673], ["O", 0.2514, 0.6499, 0.5535], ["O", 0.308, 0.9492, 0.5757], ["O", 0.6351, 0.4391, 0.6848], ["O", 0.1224, 0.9052, 0.6698], ["O", 0.3815, 0.889, 0.9834], ["O", 0.0678, 0.1462, 0.8697], ["O", 0.7846, 0.2267, 0.7493], ["Sc", 0.5087, 0.3397, 0.5836], ["O", 0.7203, 0.7956, 0.4933], ["O", 0.9751, 0.8794, 0.7809], ["O", 0.9989, 0.4774, 0.7828], ["Al", 0.9312, 0.7057, 0.58], ["O", 0.2449, 0.6644, 0.6519], ["O", 0.2825, 0.4852, 0.946], ["Sc", 0.8264, 0.7997, 0.7556], ["O", 0.9891, 0.6808, 0.6297], ["O", 0.3379, 0.2368, 0.581], ["O", 0.8045, 0.2054, 0.9019], ["O", 0.4985, 0.3007, 0.9632], ["O", 0.2166, 0.0505, 0.962], ["O", 0.7701, 0.2853, 0.492], ["O", 0.1239, 0.6228, 0.4626], ["O", 0.5737, 0.1902, 0.8834], ["O", 0.7946, 0.9593, 0.9605], ["Sc", 0.1427, 0.296, 0.5723], ["O", 0.7268, 0.9551, 0.7524], ["Sc", 0.9724, 0.2842, 0.8904], ["Sc", 0.6448, 0.3671, 0.7505], ["O", 0.5401, 0.6746, 0.8611], ["Sc", 0.1245, 0.4128, 0.7295], ["O", 0.3338, 0.282, 0.902], ["O", 0.8436, 0.4717, 0.6547], ["O", 0.2598, 0.8264, 0.4843], ["O", 0.4069, 0.4291, 0.4622], ["O", 0.4598, 0.9758, 0.7394], ["Sc", 0.9793, 0.0083, 0.8329], ["Al", 0.424, 0.862, 0.9278], ["O", 0.6546, 0.4067, 0.8145], ["O", 0.5433, 0.9779, 0.572], ["O", 0.1502, 0.3086, 0.7872], ["O", 0.5139, 0.0133, 0.4929], ["Sc", 0.4601, 0.4135, 0.6863], ["O", 0.3232, 0.0451, 0.8778], ["O", 0.7715, 0.4959, 0.7495], ["Sc", 0.1368, 0.7882, 0.794], ["Sc", 0.9923, 0.4963, 0.625], ["Sc", 0.4888, 0.0562, 0.8487], ["O", 0.1487, 0.6287, 0.986], ["O", 0.5001, 0.263, 0.6437], ["O", 0.2338, 0.5367, 0.7633]]}, "structure_after_r2scan": {"lattice_angstrom": [[11.229, 0.0, 0.0], [0.0, 11.229, 0.0], [0.0, 0.0, 32.041]], "sites_fractional": [["Ge", 0.02, 0.0156, 0.4332], ["Ge", 0.234, 0.2176, 0.4427], ["Ge", 0.0123, 0.5156, 0.438], ["Ge", 0.215, 0.7434, 0.4395], ["Ge", 0.5212, 0.0208, 0.4358], ["Ge", 0.7394, 0.2567, 0.4325], ["Ge", 0.5008, 0.5152, 0.4308], ["Ge", 0.7039, 0.7275, 0.4426], ["Ge", 0.3691, 0.12, 0.3942], ["Ge", 0.3629, 0.6368, 0.3941], ["Ge", 0.8778, 0.1307, 0.3933], ["Ge", 0.8646, 0.6288, 0.3984], ["Si", 0.134, 0.3745, 0.3991], ["Si", 0.1223, 0.8765, 0.3905], ["Si", 0.6226, 0.3861, 0.3899], ["Si", 0.6246, 0.8737, 0.3943], ["Si", 0.2501, 0.9955, 0.3495], ["Si", 0.2487, 0.499, 0.3522], ["Si", 0.7503, 0.9995, 0.3517], ["Si", 0.7525, 0.5033, 0.3502], ["Ge", 0.007, 0.2574, 0.3516], ["Ge", 0.9941, 0.7491, 0.351], ["Ge", 0.4989, 0.2498, 0.3508], ["Ge", 0.4977, 0.7548, 0.3504], ["Ge", 0.1264, 0.1236, 0.3067], ["Ge", 0.3736, 0.3764, 0.3067], ["Ge", 0.1264, 0.6236, 0.3067], ["Ge", 0.3736, 0.8764, 0.3067], ["Ge", 0.6264, 0.1236, 0.3067], ["Ge", 0.8736, 0.3764, 0.3067], ["Ge", 0.6264, 0.6236, 0.3067], ["Ge", 0.8736, 0.8764, 0.3067], ["Ge", 0.0014, 0.9986, 0.2619], ["Ge", 0.2486, 0.2514, 0.2619], ["Ge", 0.0014, 0.4986, 0.2619], ["Ge", 0.2486, 0.7514, 0.2619], ["Ge", 0.5014, 0.9986, 0.2619], ["Ge", 0.7486, 0.2514, 0.2619], ["Ge", 0.5014, 0.4986, 0.2619], ["Ge", 0.7486, 0.7514, 0.2619], ["Ge", 0.3736, 0.1236, 0.2181], ["Ge", 0.3736, 0.6236, 0.2181], ["Ge", 0.8736, 0.1236, 0.2181], ["Ge", 0.8736, 0.6236, 0.2181], ["Si", 0.1264, 0.3764, 0.2181], ["Si", 0.1264, 0.8764, 0.2181], ["Si", 0.6264, 0.3764, 0.2181], ["Si", 0.6264, 0.8764, 0.2181], ["Si", 0.2486, 0.9986, 0.1752], ["Si", 0.2486, 0.4986, 0.1752], ["Si", 0.7486, 0.9986, 0.1752], ["Si", 0.7486, 0.4986, 0.1752], ["Ge", 0.0014, 0.2514, 0.1752], ["Ge", 0.0014, 0.7514, 0.1752], ["Ge", 0.5014, 0.2514, 0.1752], ["Ge", 0.5014, 0.7514, 0.1752], ["Ge", 0.1264, 0.1236, 0.1314], ["Ge", 0.3736, 0.3764, 0.1314], ["Ge", 0.1264, 0.6236, 0.1314], ["Ge", 0.3736, 0.8764, 0.1314], ["Ge", 0.6264, 0.1236, 0.1314], ["Ge", 0.8736, 0.3764, 0.1314], ["Ge", 0.6264, 0.6236, 0.1314], ["Ge", 0.8736, 0.8764, 0.1314], ["Ge", 0.0032, 0.998, 0.0852], ["Ge", 0.2486, 0.2526, 0.0846], ["Ge", 0.0033, 0.4977, 0.0859], ["Ge", 0.251, 0.7463, 0.0858], ["Ge", 0.5004, 0.9976, 0.0879], ["Ge", 0.7575, 0.2444, 0.0883], ["Ge", 0.5045, 0.4951, 0.0856], ["Ge", 0.7511, 0.7475, 0.0858], ["Ge", 0.3741, 0.1188, 0.0431], ["Ge", 0.3689, 0.6101, 0.0398], ["Ge", 0.8788, 0.124, 0.0398], ["Ge", 0.8695, 0.614, 0.0413], ["Si", 0.1289, 0.3815, 0.0388], ["Si", 0.1292, 0.8741, 0.0421], ["Si", 0.6395, 0.3697, 0.0462], ["Si", 0.6263, 0.8763, 0.0438], ["Si", 0.2639, 0.9845, 0.0004], ["Si", 0.2265, 0.5196, 0.9915], ["Si", 0.7303, 0.0148, 0.0025], ["Si", 0.7639, 0.4708, 0.9988], ["Ge", 0.9839, 0.277, 0.9956], ["Ge", 0.0182, 0.7265, 0.0019], ["Ge", 0.5309, 0.2268, 0.0064], ["Ge", 0.4768, 0.7666, 0.0034], ["O", 0.7287, 0.7092, 0.9003], ["O", 0.7583, 0.0187, 0.5309], ["Al", 0.4641, 0.1122, 0.7605], ["Sc", 0.9126, 0.9141, 0.5299], ["Al", 0.3744, 0.6791, 0.6548], ["O", 0.19, 0.0661, 0.7316], ["O", 0.6628, 0.3794, 0.5897], ["Al", 0.21, 0.499, 0.6477], ["O", 0.3052, 0.0328, 0.6498], ["Al", 0.7, 0.3771, 0.6425], ["Sc", 0.8448, 0.8384, 0.9159], ["O", 0.5232, 0.443, 0.8925], ["O", 0.7976, 0.8085, 0.5697], ["O", 0.907, 0.5484, 0.5642], ["Sc", 0.7603, 0.5903, 0.6979], ["O", 0.9743, 0.751, 0.9494], ["O", 0.6674, 0.7386, 0.7108], ["O", 0.9923, 0.8629, 0.8787], ["O", 0.3585, 0.13, 0.8], ["Al", 0.8443, 0.2038, 0.7004], ["O", 0.3114, 0.2283, 0.4916], ["Al", 0.4699, 0.3016, 0.9093], ["Sc", 0.3946, 0.0864, 0.5404], ["Sc", 0.1361, 0.0007, 0.616], ["O", 0.7604, 0.699, 0.8066], ["O", 0.3032, 0.4788, 0.8493], ["Al", 0.3596, 0.555, 0.7508], ["O", 0.751, 0.9403, 0.8744], ["Sc", 0.4261, 0.9172, 0.6178], ["O", 0.0925, 0.4028, 0.8789], ["O", 0.7222, 0.2302, 0.6639], ["O", 0.1334, 0.9585, 0.8194], ["O", 0.2599, 0.8224, 0.9032], ["Sc", 0.1858, 0.1483, 0.9098], ["O", 0.3939, 0.5871, 0.699], ["O", 0.0144, 0.7404, 0.5369], ["O", 0.9534, 0.3093, 0.5608], ["Sc", 0.0858, 0.5626, 0.5279], ["O", 0.565, 0.009, 0.6596], ["O", 0.4866, 0.7325, 0.948], ["O", 0.4285, 0.7154, 0.6025], ["Al", 0.2395, 0.9117, 0.8558], ["O", 0.0014, 0.106, 0.7787], ["Al", 0.5749, 0.1611, 0.6699], ["O", 0.0706, 0.5206, 0.6786], ["O", 0.2497, 0.3651, 0.6798], ["O", 0.517, 0.8834, 0.8253], ["Sc", 0.5908, 0.603, 0.9174], ["O", 0.1817, 0.4111, 0.5192], ["O", 0.0536, 0.9536, 0.5635], ["Sc", 0.6712, 0.0623, 0.9145], ["O", 0.4119, 0.8219, 0.6749], ["O", 0.8555, 0.3544, 0.8381], ["Sc", 0.4772, 0.4982, 0.8328], ["O", 0.4138, 0.4666, 0.5454], ["O", 0.1304, 0.4466, 0.6024], ["Sc", 0.1804, 0.1342, 0.7889], ["Sc", 0.1295, 0.4835, 0.8188], ["Sc", 0.703, 0.2522, 0.8454], ["O", 0.2855, 0.8001, 0.8212], ["O", 0.1234, 0.177, 0.6185], ["O", 0.9565, 0.9305, 0.4717], ["O", 0.9035, 0.6957, 0.7151], ["O", 0.0876, 0.6556, 0.842], ["Sc", 0.9378, 0.2733, 0.7823], ["Sc", 0.1832, 0.825, 0.5409], ["O", 0.6057, 0.6078, 0.4578], ["O", 0.9514, 0.4766, 0.4869], ["Al", 0.431, 0.7533, 0.8211], ["O", 0.8103, 0.1198, 0.8192], ["O", 0.4438, 0.4191, 0.7508], ["Al", 0.7213, 0.0873, 0.7754], ["O", 0.5839, 0.1278, 0.7988], ["Sc", 0.0939, 0.7316, 0.8978], ["Sc", 0.5676, 0.8897, 0.7069], ["Sc", 0.6536, 0.142, 0.5092], ["O", 0.5093, 0.9593, 0.9076], ["Sc", 0.8404, 0.4006, 0.5331], ["Al", 0.2413, 0.4178, 0.8954], ["Sc", 0.0222, 0.9888, 0.7272], ["O", 0.6335, 0.1376, 0.4437], ["O", 0.366, 0.4996, 0.6249], ["O", 0.1181, 0.1191, 0.4584], ["Al", 0.3604, 0.589, 0.5765], ["O", 0.5231, 0.2054, 0.7207], ["O", 0.6328, 0.1118, 0.9832], ["Sc", 0.8122, 0.5177, 0.8034], ["O", 0.0405, 0.2408, 0.946], ["Al", 0.3318, 0.3868, 0.5062], ["Sc", 0.2771, 0.9291, 0.7052], ["Sc", 0.6544, 0.8802, 0.5417], ["Sc", 0.0639, 0.7224, 0.6801], ["O", 0.1598, 0.8046, 0.7343], ["Sc", 0.6651, 0.7948, 0.8487], ["O", 0.4405, 0.6333, 0.7876], ["O", 0.8956, 0.0608, 0.697], ["O", 0.8676, 0.3829, 0.9798], ["O", 0.5244, 0.2126, 0.5406], ["O", 0.9594, 0.3008, 0.7175], ["Sc", 0.2845, 0.2091, 0.6417], ["O", 0.6815, 0.5351, 0.9653], ["O", 0.234, 0.6496, 0.5513], ["O", 0.286, 0.9492, 0.5734], ["O", 0.6095, 0.4393, 0.6832], ["O", 0.0977, 0.905, 0.6677], ["O", 0.3677, 0.887, 0.9829], ["O", 0.0441, 0.1427, 0.8683], ["O", 0.7601, 0.2232, 0.7488], ["Sc", 0.4883, 0.3368, 0.5825], ["O", 0.7177, 0.7988, 0.4901], ["O", 0.9497, 0.8765, 0.7791], ["O", 0.9745, 0.4763, 0.7815], ["Al", 0.9084, 0.7033, 0.5766], ["O", 0.2188, 0.6632, 0.6495], ["O", 0.2649, 0.4831, 0.9452], ["Sc", 0.8009, 0.7958, 0.7537], ["O", 0.9654, 0.683, 0.6267], ["O", 0.3185, 0.2326, 0.5784], ["O", 0.782, 0.2011, 0.9004], ["O", 0.4848, 0.2977, 0.9623], ["O", 0.2077, 0.0476, 0.9608], ["O", 0.7561, 0.2869, 0.4875], ["O", 0.1194, 0.6232, 0.4606], ["O", 0.5511, 0.1879, 0.8819], ["O", 0.7776, 0.9575, 0.959], ["Sc", 0.1271, 0.2951, 0.5686], ["O", 0.701, 0.9516, 0.7505], ["Sc", 0.9491, 0.2799, 0.8899], ["Sc", 0.6186, 0.3634, 0.7493], ["O", 0.5171, 0.6696, 0.8604], ["Sc", 0.0962, 0.4151, 0.7286], ["O", 0.3127, 0.2786, 0.9018], ["O", 0.819, 0.4708, 0.6529], ["O", 0.2495, 0.8275, 0.4834], ["O", 0.4041, 0.43, 0.4608], ["O", 0.4337, 0.9735, 0.7378], ["Sc", 0.9556, 0.0046, 0.8318], ["Al", 0.4024, 0.8605, 0.9267], ["O", 0.6284, 0.4017, 0.8131], ["O", 0.5216, 0.9744, 0.5701], ["O", 0.1245, 0.3071, 0.7857], ["O", 0.5072, 0.0102, 0.491], ["Sc", 0.4335, 0.4129, 0.6846], ["O", 0.2979, 0.043, 0.8748], ["O", 0.7464, 0.4905, 0.7484], ["Sc", 0.1113, 0.7847, 0.7925], ["Sc", 0.9681, 0.5024, 0.6246], ["Sc", 0.4647, 0.0544, 0.8474], ["O", 0.137, 0.6313, 0.9843], ["O", 0.4747, 0.2603, 0.6426], ["O", 0.2086, 0.5351, 0.7625]]}, "definitions": "The barrier for holes is the channel's valence edge less the insulator's, and that for electrons is the insulator's conduction edge less the channel's. By our own rule, the glass's valence edge passes over one filled level for every 20 anions, which in oxides usually puts it 0.2 to 0.7 eV under the highest, and with nitrogen can put it further. Its conduction edge passes over up to as many empty levels that are spread over fewer than ten atoms.", "run_times": ["r²SCAN and HSE06 on the channel's crystal in our DFT code (8 atoms): 227 s on 16 vCPUs (AMD EPYC).", "melt, quench and vibrations of the glass with PET-MAD, 6 runs (110 atoms): 3,512 to 3,776 s each on 4 vCPUs (AMD EPYC).", "r²SCAN relaxation of the glass in our DFT code, 6 runs (110 atoms): 151 to 468 s each on 16 vCPUs (AMD EPYC).", "levels of the glass in our DFT code, once with HSE06 and twice with dielectric-dependent PBE0, 6 runs (110 atoms): 297 to 659 s each on 16 vCPUs (AMD EPYC, Intel Xeon).", "melt and quench of the insulator on the channel with PET-MAD, 10 runs (239 atoms): 476 to 1,317 s each on 16 vCPUs (AMD EPYC, Intel Xeon).", "r²SCAN relaxation of the stack in our DFT code, 10 runs (239 atoms): 188 to 323 s each on 16 vCPUs (AMD EPYC, Intel Xeon)."]}